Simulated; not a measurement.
{"formula": "Ca3AlP3", "space_group": "P2_1/c", "property": "orbital make-up of the electronic states", "method": {"name": "r²SCAN, with Löwdin's projections of the states", "program": "our DFT code", "known_error": "In our tests on 61 crystals, our DFT code and VASP agreed within 0.05 eV on a centre and 1 point on a share nine times in ten, but another choice of orbitals often changes a share by 10 to 60% of itself, and typically moves a centre by 0.1 eV, or by 0.3 for an early metal's d and 0.7 for a metal's p."}, "notes": ["Our DFT code projects the states on free atoms' orbitals, made orthogonal by Löwdin's method, and our own script averages over energy, so counts and shares are approximate.", "A shell's centre is the mean energy of the middle 80% of its filled states, over all its element's atoms, and its marks are the means around their 10% and 90% points. Its count includes its share of the bonds, so a formally empty shell has one too.", "Energies are from the valence-band top, and states are counted down to −17 eV. A shell may have gaps between its marks, so its centre is a mean and needn't be a level. Weight in a distant band can pull a mark far out, and the centre too.", "The shares of the highest filled and the lowest empty state are means over any states that are degenerate with them. Those within 0.3 eV can differ, since a flatter band nearby can outweigh that state.", "The rest of the states lies in shells that aren't named, such as most elements' outer s, or in no orbital, as between the atoms. Most metals' empty p shells aren't projected on, so their neighbours' counts and shares take in part of that weight.", "The empty d shell of Ca is projected on for the shares, and not for the counts.", "The d shell of Ca is wide enough to take in part of the neighbours' states, so its weight in the filled states can be too high.", "The remaining notes are on the crystal's structure and ground state.", "The gap in r²SCAN is typically 20 to 30% too narrow, by our tests."], "caution": "The crystal's structure or ground state is in some doubt; see the notes after the results.", "structure": {"cell": {"a": 8.086, "b": 7.235, "c": 11.306, "beta": 99.04}, "sites": [["Ca", "4e", 0.0941, 0.2377, 0.081], ["Ca", "4e", 0.2127, 0.7404, 0.2189], ["Ca", "4e", 0.4021, 0.1815, 0.8817], ["Al", "4e", 0.3194, 0.5814, 0.9615], ["P", "4e", 0.1047, 0.0745, 0.3385], ["P", "4e", 0.2483, 0.6093, 0.4899], ["P", "4e", 0.4324, 0.0702, 0.641]], "relaxed_in": "r²SCAN", "starting_structure": "a calculated one from the Alexandria database"}, "values": {"filled_shells": {"Al 3p": {"electrons_per_atom": 2.0, "centre_eV": null, "lower_mark_eV": null, "upper_mark_eV": -1.8}, "P 3p": {"electrons_per_atom": 4.7, "centre_eV": -1.6, "lower_mark_eV": -3.7, "upper_mark_eV": -0.5}}, "shares_within_0.3_eV_of_the_valence_band_top_percent": {"P 3p": 85, "Ca 3d": 11, "the rest": 3}, "shares_within_0.3_eV_of_the_conduction_band_bottom_percent": {"Ca 3d": 70, "Al 3p": 7, "P 3p": 6, "the rest": 17}, "shares_of_the_highest_filled_state_percent": {"P 3p": 89, "Ca 3d": 7, "Al 3p": 1, "the rest": 3}, "shares_of_the_lowest_empty_state_percent": {"Ca 3d": 73, "Al 3p": 6, "P 3p": 5, "the rest": 15}}, "ground_state": {"method": "r²SCAN", "program": "our DFT code", "energy_above_hull_meV_per_atom": 12, "magnetic_order": "none"}, "notes_on_the_results": {"notes": ["Part of Al 3p lies far down, among the s bands, which pull its lower mark down to −9.6 eV, and can pull its centre too, which comes out at −5.15 eV, so neither is given as a value.", "The remaining notes are on the crystal's structure and ground state.", "The crystal lies 12 meV per atom above another structure of this formula, one built by analogy with a form of Ca₃InP₃, in space group Pnma."]}, "run_times": {"this_property": ["Our DFT code, r²SCAN single point with density of states, 2 runs (28 atoms, 48 k-points, 280-point k-mesh for the density of states): 59 to 72 s each on 16 vCPUs (AMD EPYC).", "Of these, the runs added for the analysis of the shells (methods run: r²SCAN) used 19 vCPU-minutes.", "Of these, the runs added for the analysis of the band edges (methods run: r²SCAN) used 16 vCPU-minutes.", "A calculation may also rest on runs that weren't added for it."]}}